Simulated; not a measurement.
{"formula": "Rb2Se5", "space_group": "P2_12_12_1", "property": "surface energy and band edges", "of": {"face": "(1 0 0)", "termination": "Se, with RbSe3 at 0.32 Å beneath it as cut"}, "method": {"name": "r²SCAN+rVV10 on a slab", "program": "dft"}, "notes": ["The cut breaks 15.6 Rb–Se (3.39 to 4.01 Å) and 3.1 Se–Se (2.34 to 2.36 Å) bonds per nm², for the two new faces together.", "The slab is bare and stoichiometric. A learned potential (PET-OMat) chose its cut and starting positions, from which r²SCAN+rVV10 relaxed it, with its middle held."], "caution": "Some of these results are doubtful; see the notes after them.", "values": {"surface_energy_J_per_m2": null, "ionisation_energy_eV": null, "electron_affinity_eV": null}, "structure": {"cell": {"a": 6.813, "b": 7.134, "c": 18.022}, "sites": [["Rb", "4a", 0.0895, 0.2448, 0.1595], ["Rb", "4a", 0.1143, 0.4152, 0.5101], ["Se", "4a", 0.0371, 0.624, 0.7958], ["Se", "4a", 0.0742, 0.747, 0.163], ["Se", "4a", 0.0781, 0.361, 0.8752], ["Se", "4a", 0.0975, 0.9212, 0.5158], ["Se", "4a", 0.2476, 0.8587, 0.8473]], "relaxed_in": "r²SCAN+rVV10", "starting_structure": "a measured one from the Crystallography Open Database", "slab": {"atoms": 56, "thickness_A": 13.6, "surface_cell": {"a": 7.13, "b": 18.02, "gamma": 90.0}}}, "ground_state": {"method": "r²SCAN+rVV10", "program": "dft", "energy_above_hull_meV_per_atom": 0, "magnetic_order": "none"}, "notes_on_the_results": {"notes": ["More than 3.5 Å below the face, neighbouring atoms move 0.5 Å against each other as the slab relaxes, so it may no longer be a piece of this crystal. So its figures are unreliable, and none is given as a value.", "The remaining notes are on the crystal's structure and ground state.", "At its size, the gap in r²SCAN+rVV10 is typically 20 to 40% too narrow, by our tests, and can be under half the real one."], "on_the_method": {"known_error": "None applies, since it gives no value."}}, "run_times": {"this_property": ["The learned potential PET-OMat, first guess at the structure, which DFT may not use (28 atoms): 15 s on 4 vCPUs (Intel Xeon).", "The learned potential PET-OMat, screening and relaxations of candidate slabs, 3 runs (at most 128 atoms): from 2.6 min (1 face) to 9.7 min (13 faces) on 16 vCPUs, summing to 15 min.", "r²SCAN+rVV10 relaxation in a fixed cell, 7 runs (cell with vacuum): from 30 s (28 atoms, 9 k-points, 8 steps) to 3.1 min (56 atoms, 3 k-points, 23 steps) on 16 vCPUs, summing to 11 min.", "r²SCAN+rVV10 relaxation in a fixed cell (56 atoms, 3 k-points, cell with vacuum, 12 steps): 6.0 min on 4 vCPUs (Intel Xeon 6975P-C).", "r²SCAN+rVV10 relaxation in a fixed cell (56 atoms, 3 k-points, cell with vacuum, 9 steps): 6 s on one H100 GPU.", "r²SCAN+rVV10 single point, 9 runs (cell with vacuum): from 14 s (28 atoms, 9 k-points) to 3.0 min (84 atoms, 8 k-points) on 16 vCPUs, summing to 8.1 min.", "r²SCAN+rVV10 single point, 7 runs: from 43 s (28 atoms, 18 k-points) to 5.4 min (56 atoms, 6 k-points, cell with vacuum) on 4 vCPUs, summing to 13 min.", "r²SCAN+rVV10 single point with band energies, 5 runs: from 23 s (28 atoms, 18 k-points, bands at 1 k-point) to 7.2 min (84 atoms, 8 k-points, bands at 10 k-points, cell with vacuum) on 16 vCPUs (Intel Xeon), summing to 18 min.", "r²SCAN+rVV10 single point with band energies (28 atoms, 12 k-points, bands at 1 k-point): 52 s on 4 vCPUs (Intel Xeon).", "HSE06 single point with band energies (28 atoms, 12 k-points, bands at 4 k-points): 3.5 min on 32 vCPUs (Intel Xeon).", "HSE06 single point, 4 runs (cell with vacuum): from 37 s (28 atoms, 4 k-points) to 5.4 min (56 atoms, 3 k-points) on 16 vCPUs, summing to 8.8 min.", "Together these used 20 vCPU-hours and 6 s of an H100.", "These runs were for 5 cuts of its faces together."]}}